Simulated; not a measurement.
{"formula": "Sr2CuTaO6", "space_group": "Fm-3m", "property": "relaxed structure and formation energy", "method": {"name": "r²SCAN", "program": "dft", "known_error": "On oxides and halides in our tests, it missed measured formation enthalpies by 0.07 eV per atom and volumes by 1% on average. Its competing phases and elements may have used any of our builds. Put on one zero, their energies agreed within 0.13 meV per atom in nine of ten, but about one magnetic run in fifty ended in another state."}, "notes": ["A learned potential took the relaxation's first steps, and DFT finished it. No distortion of lower symmetry was looked for, except any that an order of spins or orbitals brings, so the crystal may be unstable against one.", "The values with spin–orbit coupling rest on a further run, with no atom moved and the spins started along c. All the others leave it out.", "The hull is built from a list of measured and predicted phases of these elements, in the same method. Most of those were relaxed by a learned potential and then loosely by DFT, which in a few left the potential's cell as it was.", "In our tests the cohesive energies of 22 transition metals missed by 0.4 eV per atom on average, and a compound carries its elements' errors in proportion.", "The formation energy is relative to fcc Sr (ferromagnetic in r²SCAN, unlike the real metal; the moments lower that metal by about 8 meV per Sr atom), fcc Cu, bcc Ta and O₂ molecules.", "Our list of phases has no other structure of this formula, so none was compared.", "Its gap is called direct or indirect in the zone of the magnetic cell, which is twice as large as the crystal's primitive cell and folds its bands.", "r²SCAN can choose the wrong magnetic order, or give one to a crystal that really has none."], "caution": "Some of these results are doubtful; see the notes after them.", "structure": {"cell": {"a": 7.874}, "sites": [["Sr", "8c", 0.25, 0.25, 0.25], ["Cu", "4a", 0, 0, 0], ["Ta", "4b", 0.5, 0.5, 0.5], ["O", "24e", 0.25, 0, 0]], "relaxed_in": "r²SCAN", "before_relaxation": {"source": "a calculated one from the Open Quantum Materials Database", "space_group": "Fm-3m", "cell": {"a": 7.868}, "sites": [["Sr", "8c", 0.25, 0.25, 0.25], ["Cu", "4a", 0, 0, 0], ["Ta", "4b", 0.5, 0.5, 0.5], ["O", "24e", 0.2492, 0, 0]]}}, "values": {"formation_energy_eV_per_atom": -2.635, "energy_above_hull_meV_per_atom": 29, "cohesive_energy_eV_per_atom": 5.88, "band_gap_eV": 1.28, "gap_is_direct": false, "least_direct_gap_eV": 1.36, "density_g_per_cm3": 7.02, "volume_Å3_per_atom": 12.2, "magnetic_order": "antiferromagnetic", "kind_of_order_is_decided_in_this_method": true, "net_moment_μB_per_formula_unit": 0.0, "formation_energy_with_spin_orbit_eV_per_atom": -2.635, "band_gap_with_spin_orbit_eV": 1.24, "dimensions_of_bonding": 3, "is_polar": false, "nearest_neighbours_Å": {"Cu–O": 1.97, "Ta–O": 1.97, "Sr–O": 2.78}, "neighbours": {"Sr": "12 O at 2.78 Å [SrO₁₂ cuboctahedron]", "Cu": "6 O at 1.97 Å [CuO₆ octahedron]", "Ta": "6 O at 1.97 Å [TaO₆ octahedron]", "O": "1 Cu at 1.97 Å, 1 Ta at 1.97 Å (Cu–O–Ta 180°) and 4 Sr at 2.78 Å"}, "shortest_distances_of_other_pairs_Å": {"Sr–Cu": 3.41, "Sr–Ta": 3.41, "Sr–Sr": 3.94, "Cu–Ta": 3.94}, "lowest_mixture_of_other_formulas": [{"formula": "Sr5Ta4O15", "space_group": "P-3c1", "share_of_atoms": 0.4, "formation_energy_eV_per_atom": -3.329, "structure_is_from": "the Materials Project"}, {"formula": "SrCu2O4", "space_group": "I4_1/a", "share_of_atoms": 0.35, "formation_energy_eV_per_atom": -1.467, "structure_is_by_analogy": true}, {"formula": "Sr4Ta2O9", "space_group": "P2_1/c", "share_of_atoms": 0.25, "formation_energy_eV_per_atom": -3.276, "structure_is_from": "Alexandria"}], "energy_above_that_mixture_meV_per_atom": 29}, "notes_on_the_results": {"notes": ["Through its 12 O, Sr shares faces with 6 Sr, 4 Cu and 4 Ta, and corners with 12 Sr. Through its 6 O, Cu shares faces with 8 Sr, and corners with 6 Ta. Through its 6 O, Ta shares faces with 8 Sr, and corners with 6 Cu.", "Without a U, the gap in r²SCAN of a compound with moments on an open d shell can be several times too narrow."]}, "run_times": {"relaxation_and_ground_state": ["The learned potential PET-MAD, first guess at the structure, which DFT may not use (10 atoms): 13 s on 4 vCPUs (AMD EPYC).", "r²SCAN single point, 7 runs: from 5 s (10 atoms, 6×6×6 k-mesh, light settings) to 15 s (20 atoms, 108 k-points, spin-polarised, light settings) on 4 vCPUs (AMD EPYC), summing to 67 s.", "r²SCAN single point (20 atoms, 196 k-points, spin-polarised): 11 s on 16 vCPUs (AMD EPYC).", "r²SCAN relaxation (10 atoms, 6×6×6 k-mesh, spin-polarised, 5 steps): 13 s on 4 vCPUs (AMD EPYC).", "r²SCAN single point with band energies, 3 runs (20 atoms, 196 k-points, spin-polarised): from 11 s (bands at 11 k-points) to 15 s (bands at 25 k-points) on 16 vCPUs (AMD EPYC), summing to 41 s.", "r²SCAN single point with band energies (20 atoms, 36 k-points, bands at 10 k-points, spin-polarised): 17 s on 4 vCPUs (AMD EPYC).", "r²SCAN+SOC single point with band energies (20 atoms, 36 k-points, bands at 10 k-points): 24 s on 16 vCPUs (AMD EPYC).", "Together these used 28 vCPU-minutes."]}}